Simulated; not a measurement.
{"series": "Loss of Me from WMeZ5 as a radical, in the gas", "what_changes": "the ligand Z, which stays", "about": "These values are gathered from the members' own records, and the series may have further members that aren't given here. A pair of members is compared in the methods that have both. The methods disagree on it if two put it in opposite orders, each by more than any stated margin, and it's otherwise too close to tell if one is within that margin. Signs are counted likewise. A percentage is null where the mean size is within the margin. Agreement between methods doesn't show that they're right.", "quantities": [{"quantity": "the reaction's enthalpy at 298 K, in kJ/mol", "methods_and_checks": ["Single points, in Gaussian bases, on PBE0-D3(BJ) structures, with shared vibrational and spin–orbit terms. CCSD(T) is in a triple-zeta basis, with MP2's correction to quadruple zeta. A member may never have been made. The check that follows covers only the members that are marked as within it. On 30 measured transition metals' bond enthalpies (nearly all to F, Cl or methyl, and none of them to Zr or Hf), ωB97M-V is off by a mean of 18 kJ/mol (4.8%), and passes the marks that were set beforehand."], "members": [{"member": "WMe6 (Z = Me)", "note": "It's within the check.", "ωB97M-V": 152.8, "PBE0-D3(BJ)": 146.8, "r²SCAN-D4": 140.3, "ωB97M(2)": 165.0, "CCSD(T)": 157.1}, {"member": "WMeF5 (Z = F)", "note": "It's within the check.", "ωB97M-V": 190.1, "PBE0-D3(BJ)": 195.9, "r²SCAN-D4": 209.4, "ωB97M(2)": 203.1, "CCSD(T)": 196.4}, {"member": "WMeCl5 (Z = Cl)", "note": "It's within the check. WCl5 has a degenerate ground state, whose spin–orbit lowering (about 13 kJ/mol to first order) is treated only roughly, and may be missed in part or wholly. Every method shares that error.", "ωB97M-V": 84.8, "PBE0-D3(BJ)": 96.0, "r²SCAN-D4": 98.3, "ωB97M(2)": 104.6, "CCSD(T)": 97.8}], "agreement": {"margin": 4.0, "all methods": {"on_each_member's_sign": {"agree": 3, "disagree": 0}, "on_each_pair's_order": {"agree": 3, "disagree": 0}}, "PBE0-D3(BJ) against ωB97M-V": {"on_each_member's_sign": {"agree": 3, "disagree": 0}, "on_each_pair's_order": {"agree": 3, "disagree": 0}, "mean_difference": 3.67, "mean_absolute_difference_as_percent_of_the_mean_size": 5.4, "mean_absolute_difference_in_changes_between_members_as_percent_of_their_mean_size": 16.3}, "r²SCAN-D4 against ωB97M-V": {"on_each_member's_sign": {"agree": 3, "disagree": 0}, "on_each_pair's_order": {"agree": 3, "disagree": 0}, "mean_difference": 6.77, "mean_absolute_difference_as_percent_of_the_mean_size": 10.6, "mean_absolute_difference_in_changes_between_members_as_percent_of_their_mean_size": 30.2}, "ωB97M(2) against ωB97M-V": {"on_each_member's_sign": {"agree": 3, "disagree": 0}, "on_each_pair's_order": {"agree": 3, "disagree": 0}, "mean_difference": 15.0, "mean_absolute_difference_as_percent_of_the_mean_size": 10.5, "mean_absolute_difference_in_changes_between_members_as_percent_of_their_mean_size": 7.2}, "CCSD(T) against ωB97M-V": {"on_each_member's_sign": {"agree": 3, "disagree": 0}, "on_each_pair's_order": {"agree": 3, "disagree": 0}, "mean_difference": 7.87, "mean_absolute_difference_as_percent_of_the_mean_size": 5.5, "mean_absolute_difference_in_changes_between_members_as_percent_of_their_mean_size": 8.3}}}, {"quantity": "the length of the bond that breaks, in Å", "methods_and_checks": ["Relaxed in PBE0-D3(BJ), in the DFT code. On 33 measured gas-phase bond lengths, PBE0-D3(BJ) is off by a mean of 0.009 Å (0.5%), and passes the marks that were set beforehand."], "members": [{"member": "WMe6 (Z = Me)", "PBE0-D3(BJ)": 2.168}, {"member": "WMeF5 (Z = F)", "PBE0-D3(BJ)": 2.106}, {"member": "WMeCl5 (Z = Cl)", "PBE0-D3(BJ)": 2.144}]}]}